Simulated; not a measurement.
{"formula": "HfCrZn11", "space_group": "C2/m", "property": "electric field gradients and quadrupole couplings", "method": {"name": "r²SCAN", "program": "dft", "known_error": "In our tests on 74 crystals, none a known magnet or with a U, 83 quadrupole couplings lay typically 10% from the measured ones, but small ones can be far off, and in four salts with nearly degenerate d orbitals Fe's Mössbauer splittings were mostly 1.6 to 3 times too large."}, "notes": ["The gradients are for atoms at rest. Vzz is the tensor's principal value of largest size. A coupling is the size of eQVzz/h, for the isotope's tabulated quadrupole moment Q (Stone, IAEA, INDC(NDS)-0833, 2021). A site's number counts its element's sites in the structure's order.", "Spin–orbit coupling is left out, which can move the gradients at and beside Hf. In our tests it moved some heavy elements' by next to nothing, and Bi's in Bi₂Se₃ by over half.", "The remaining notes are on the crystal's structure and ground state.", "r²SCAN puts the magnetic metals Cr, Fe and Co too low in energy beside many of their compounds, so one that has been made can seem unstable, most of all where that element is among its competing phases.", "r²SCAN can give a metal moments that are too large, or that the real one lacks, and can choose the wrong order."], "caution": "Some of these results are doubtful; see the notes after them.", "values": {"sites": {"Hf": {"Vzz_1e21_V_per_m2": -12.5, "asymmetry": 0.37, "isotope": "177Hf", "quadrupole_coupling_size_MHz": 1019, "highest_NQR_line_MHz": 215}, "Cr": {"Vzz_1e21_V_per_m2": -1.11, "asymmetry": 0.64, "isotope": "53Cr", "quadrupole_coupling_size_MHz": 4.02, "highest_NQR_line_MHz": 2.15}, "Zn1": {"Vzz_1e21_V_per_m2": -5.0, "asymmetry": 0.48, "Vzz_axis": "towards a neighbouring Cr", "isotope": "67Zn", "quadrupole_coupling_size_MHz": 14.7, "highest_NQR_line_MHz": 4.25}, "Zn2": {"Vzz_1e21_V_per_m2": -1.79, "asymmetry": 0.96, "isotope": "67Zn", "quadrupole_coupling_size_MHz": 5.27, "highest_NQR_line_MHz": 1.4}, "Zn3": {"Vzz_1e21_V_per_m2": -2.81, "asymmetry": 0.84, "isotope": "67Zn", "quadrupole_coupling_size_MHz": 8.28, "highest_NQR_line_MHz": 2.25}, "Zn4": {"Vzz_1e21_V_per_m2": 4.04, "asymmetry": 0.33, "Vzz_axis": "at 90° to its shortest bond (to Zn)", "isotope": "67Zn", "quadrupole_coupling_size_MHz": 11.9, "highest_NQR_line_MHz": 3.5}}}, "structure": {"cell": {"a": 5.138, "b": 12.171, "c": 6.596, "beta": 111.95}, "sites": [["Hf", "2a", 0, 0, 0], ["Cr", "2c", 0, 0, 0.5], ["Zn", "2d", 0, 0.5, 0.5], ["Zn", "4e", 0.25, 0.25, 0], ["Zn", "8j", 0.105, 0.3937, 0.2111], ["Zn", "8j", 0.1666, 0.1748, 0.3488]], "relaxed_in": "r²SCAN", "starting_structure": "a calculated one from the Alexandria database"}, "ground_state": {"method": "r²SCAN", "program": "dft", "energy_above_hull_meV_per_atom": 62, "magnetic_order": "antiferromagnetic"}, "notes_on_the_results": {"notes": ["At Zn2, a coarser mesh of k-points changes the gradient by 15%.", "At Hf and Cr, a coarser mesh of k-points may change the gradient by up to a quarter, or by 0.04 × 10²¹ V/m² where it is small.", "The gradients are those of the magnetic state, whose order, uneven filling of the orbitals or slight distortion can give a site a gradient or an asymmetry that the structure's symmetry forbids. Where it makes a site's atoms differ, the largest is given. Vzz runs from −1.79 to −1.71 at Zn2. An NQR line leaves out the hyperfine field of that order, which would split it.", "Where the asymmetry is near 1, Vzz's sign and axis say little."]}, "run_times": {"this_property": ["r²SCAN single point with electric field gradients, 2 runs (26 atoms, spin-polarised): 2.4 min (144 k-points) and 3.3 min (300 k-points) on 16 vCPUs (Intel Xeon)."]}}